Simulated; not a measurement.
{"formula": "SnF3", "space_group": "P4_2/mcm", "property": "refractive index and optical absorption", "method": {"name": "r²SCAN by independent particles, moved to HSE06's gap, without excitons, local fields, phonons or spin–orbit coupling", "program": "dft", "known_error": "In our tests on 54 crystals with direct gaps over 1.2 eV, it missed the refractive index measured below the gap by 3% on average, while Abbe numbers were about a quarter too high, and absorption near the edge was often only half the measured."}, "notes": ["The onsets rest on HSE06's gap, which is too narrow in such halides, and leave out excitons, which lower a real edge and so take back part of that error. In our tests on five, that gap lay from 1.5 eV under the measured edge of absorption to 0.3 above it.", "The remaining notes are on the crystal's structure and ground state.", "The gap of a halide in r²SCAN is typically 25 to 35% too narrow, by our tests."], "caution": "The crystal's structure or ground state is in some doubt; see the notes after the results.", "values": {"refractive_index_at_long_wavelengths": 1.69, "electronic_permittivity": 2.86, "refractive_index_at_589_nm": 1.73, "refractive_index_at_589_nm_by_polarisation": {"across c": 1.73, "along c": 1.72}, "birefringence_at_long_wavelengths": 0.015, "birefringence_at_589_nm": 0.015, "abbe_number": 25, "onset_of_direct_absorption_at_1_per_μm_eV": 4.74, "onset_above_band_gap_eV": 0.6, "onset_of_direct_absorption_at_10_per_μm_eV": 4.82, "direct_absorption_at_589_nm_per_μm": 0, "efficiency_of_an_ideal_solar_cell_0.5_μm_thick_by_direct_absorption_percent": 0.0}, "structure": {"cell": {"a": 5.101, "c": 9.036}, "sites": [["Sn", "2a", 0, 0, 0], ["Sn", "2d", 0.5, 0.5, 0.25], ["F", "4i", 0.2754, 0.2754, 0], ["F", "8o", 0.1996, 0.1996, 0.3499]], "relaxed_in": "r²SCAN", "starting_structure": "a guess, made by putting other elements into another crystal's structure, and relaxing or resizing it with learned potentials"}, "ground_state": {"method": "r²SCAN", "program": "dft", "energy_above_hull_meV_per_atom": 25, "magnetic_order": "none"}, "notes_on_the_results": {"notes": ["Every transition is moved up by 0.81 eV, which makes the least direct gap 4.14 eV, as in HSE06. That is also its band gap.", "The transition across r²SCAN's least direct gap, at X, is forbidden or nearly so: its Kane energy 2|p|²/m is under 0.01 eV. The first transition at that point whose mean Kane energy is 1 eV or more lies 0.74 eV higher.", "Direct absorption that is under 1 per μm, but can still matter in a thick piece, begins at the least direct gap of 4.14 eV.", "Some polarisation reaches 1 per μm at 4.70 eV, and at 4.84 eV all of them do, a spread of 0.14 eV. By axis, it is first reached at 4.84 eV across c and 4.70 eV along c.", "Up to 11 eV, the mean ε₂, smoothed by 0.1 eV, has peaks of 3.6 at 5.4 eV, 3.6 at 7.4 eV and 2.6 at 10.5 eV.", "The remaining notes are on the crystal's structure and ground state.", "The crystal lies 25 meV per atom above another structure of this formula, one built by analogy with a form of SnGeF₆, in space group C2/c."]}, "run_times": {"this_property": ["HSE06 single point (16 atoms, 32 k-points): 11 s on 16 vCPUs (AMD EPYC).", "r²SCAN single point with independent-particle optics (16 atoms, 64 k-points, 120 bands, k·p interpolation between the k-points): 41 s on 4 vCPUs (AMD EPYC).", "r²SCAN single point with independent-particle optics (16 atoms, 64 k-points, 1 k-point for the optics, 26 empty bands): 11 s on 4 vCPUs (AMD EPYC).", "Together these used 6.4 vCPU-minutes."]}}